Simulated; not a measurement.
{"formula": "Na3SmMn3O3(AsO4)3", "space_group": "P6_3/m", "property": "electric field gradients and quadrupole couplings", "method": {"name": "r²SCAN+U (U = 1.7 eV on Mn)", "program": "our DFT code", "known_error": "In our tests on 74 crystals, none a known magnet or with a U, 83 quadrupole couplings lay typically 10% from the measured ones, but small ones can be far off, and in four salts with nearly degenerate d orbitals Fe's Mössbauer splittings were mostly 1.6 to 3 times too large."}, "notes": ["The gradients are for atoms at rest. Vzz is the tensor's principal value of largest size. A coupling is the size of eQVzz/h, for the isotope's tabulated quadrupole moment Q (Stone, IAEA, INDC(NDS)-0833, 2021). A site's number counts its element's sites in the structure's order.", "The gradients are those of the magnetic state, whose order, uneven filling of the orbitals or slight distortion can give a site a gradient or an asymmetry that the structure's symmetry forbids. Where it makes a site's atoms differ, the largest is given. An NQR line leaves out the hyperfine field of that order, which would split it.", "Any hyperfine field from the 4f moments of Sm is left out.", "The remaining notes are on the crystal's structure and ground state.", "Sm is calculated as trivalent, with its 4f electrons held in the core, so their moment and levels are left out. Its PAW file is pslibrary's, regenerated with an added f projector that was set by agreement with VASP.", "Sm's empty 4f level may really lie below the conduction band, and narrow the gap.", "In our tests on oxides, the gap in r²SCAN with a U missed measured ones by 0.5 eV on average, and was about as often too wide as too narrow.", "r²SCAN+U can choose the wrong magnetic order, or give one to a crystal that really has none."], "caution": "Some of these results are doubtful; see the notes after them.", "structure": {"cell": {"a": 11.114, "c": 6.005}, "sites": [["Na", "6h", 0.1024, 0.2628, 0.25], ["Sm", "2c", "1/3", "2/3", 0.25], ["Mn", "6g", 0.5, 0, 0], ["As", "6h", 0.3993, 0.2134, 0.25], ["O", "6h", 0.0868, 0.6136, 0.25], ["O", "6h", 0.2294, 0.1532, 0.25], ["O", "6h", 0.4164, 0.0707, 0.25], ["O", "12i", 0.1754, 0.4837, 0.5199]], "relaxed_in": "r²SCAN+U (U = 1.7 eV on Mn)", "starting_structure": "a measured one from the Crystallography Open Database"}, "values": {"sites": {"Na": {"Vzz_1e21_V_per_m2": -1.56, "asymmetry": 0.8, "isotope": "23Na", "quadrupole_coupling_size_MHz": 3.91, "highest_NQR_line_MHz": 2.15}, "Sm": {"Vzz_1e21_V_per_m2": null}, "Mn": {"Vzz_1e21_V_per_m2": -2.15, "asymmetry": 0.99, "isotope": "55Mn", "quadrupole_coupling_size_MHz": 17.2, "highest_NQR_line_MHz": 4.55}, "As": {"Vzz_1e21_V_per_m2": -7.33, "asymmetry": 0.05, "Vzz_axis": "at right angles to c (towards a neighbouring O)", "isotope": "75As", "quadrupole_coupling_size_MHz": 55.1, "highest_NQR_line_MHz": 27.6}, "O1": {"Vzz_1e21_V_per_m2": -5.46, "asymmetry": 0.66, "isotope": "17O", "quadrupole_coupling_size_MHz": 3.38, "highest_NQR_line_MHz": 0.946}, "O2": {"Vzz_1e21_V_per_m2": 13.4, "asymmetry": 0.18, "isotope": "17O", "quadrupole_coupling_size_MHz": 8.29, "highest_NQR_line_MHz": 2.47}, "O3": {"Vzz_1e21_V_per_m2": 11.6, "asymmetry": 0.35, "isotope": "17O", "quadrupole_coupling_size_MHz": 7.16, "highest_NQR_line_MHz": 2.1}, "O4": {"Vzz_1e21_V_per_m2": 11.7, "asymmetry": 0.37, "isotope": "17O", "quadrupole_coupling_size_MHz": 7.26, "highest_NQR_line_MHz": 2.12}}}, "ground_state": {"method": "r²SCAN+U", "program": "our DFT code", "energy_above_hull_meV_per_atom": 0, "magnetic_order_without_4f_moments": "ferromagnetic"}, "notes_on_the_results": {"notes": ["In 10²¹ V/m², Vzz comes out as +9.37 (asymmetry 0.00) at Sm. That isn't given as a value, since the 4f electrons are frozen as a round shell, which leaves out their own gradient.", "Among the atoms of As, Vzz lies along 3 different directions.", "By Löwdin's projections, As's p orbital along the axis of Vzz holds 0.67 electrons, and the two across it 0.68 each on average. These counts move charge from anions to cations, so they compare only between sites with like neighbours, and to about 0.03 electron. In our tests an imbalance of under 0.2 electron followed the gradient poorly.", "Where the asymmetry is near 1, Vzz's sign and axis say little.", "The remaining notes are on the crystal's structure and ground state.", "The electrons with a U may settle in several states, and this is the lowest that a search found in this cell."]}, "run_times": {"this_property": ["Our DFT code, r²SCAN+U single point with electric field gradients (50 atoms, 96 k-points, spin-polarised): 83 s on 16 vCPUs (AMD EPYC).", "Our DFT code, r²SCAN+U single point (50 atoms, 96 k-points, spin-polarised): 1.8 min on 16 vCPUs (AMD EPYC).", "Together these used 51 vCPU-minutes."]}}